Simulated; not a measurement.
{"formula": "Ca4O3(OH)2", "space_group": "P-3m1", "property": "band gap", "method": {"name": "HSE06, without phonons or spin–orbit coupling, but for the values that name the coupling", "program": "dft", "known_error": "In our tests on crystals other than halides to which it gave 4 to 6 eV, HSE06 missed 14 measured band gaps by 0.4 eV on average, nearly always too narrow, and 28 edges of absorption by as much, either way."}, "values": {"band_gap_eV": 5.79, "gap_type": "indirect", "valence_top_at": "Γ", "conduction_bottom_at": "M", "least_direct_gap_eV": 5.97, "least_direct_gap_at": "Γ", "band_gap_with_spin_orbit_eV": 5.78}, "structure": {"cell": {"a": 3.429, "c": 13.079}, "sites": [["Ca", "2c", 0, 0, 0.3146], ["Ca", "2d", "1/3", "2/3", 0.1046], ["O", "1a", 0, 0, 0], ["O", "2d", "1/3", "2/3", 0.4058], ["O", "2d", "1/3", "2/3", 0.7907], ["H", "2d", "1/3", "2/3", 0.4795]], "relaxed_in": "r²SCAN+rVV10", "starting_structure": "a calculated one, made by putting other elements into a structure from the Materials Project or the Crystallography Open Database and relaxing it with the learned potential PET-OMat"}, "ground_state": {"method": "r²SCAN+rVV10", "program": "dft", "energy_above_hull_meV_per_atom": 11, "band_gap_eV": 4.62, "magnetic_order": "none"}, "notes_on_the_results": {"notes": ["The gap with spin–orbit coupling is HSE06's, less the 0.01 eV that the coupling takes from the gap in r²SCAN on this structure."]}, "run_times": {"this_property": ["HSE06 single point (11 atoms, 72 k-points): 10 s on 16 vCPUs (Intel Xeon).", "r²SCAN single point, 2 runs (11 atoms): 7 s (98 k-points) and 10 s (363 k-points) on 4 vCPUs (Intel Xeon).", "r²SCAN single point with band energies, 2 runs (11 atoms, 98 k-points): 10 s (bands at 11 k-points) and 17 s (bands at 70 k-points) on 4 vCPUs (Intel Xeon).", "r²SCAN+SOC single point with band energies (11 atoms, 98 k-points, with a search for the band edges over many further k-points): 7 s on 16 vCPUs (Intel Xeon).", "Together these used 7.5 vCPU-minutes.", "Of these, the runs added for a study of the band edges with spin–orbit coupling (methods run: r²SCAN, r²SCAN+SOC) used 4.8 vCPU-minutes.", "A calculation may also rest on runs that weren't added for it."]}}